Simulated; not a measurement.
{"material": "amorphous SiO₂/largely crystalline HfO₂ with an oxide layer of Gd", "family": "dipole layers between amorphous silica and largely crystalline hafnia", "design": {"dopant": "Gd", "codopant": null, "share": 50}, "added_cations_1e14_per_cm2": {"Gd": 7.26}, "method": "Learned potentials made this structure. NEP89 quenched the two films, and PET-MAD relaxed them, and then, with every mass set to 25 u, melted the middle of the stack at 5000 K, held it at 3200 K for 4.5 ps, cooled it to 1400 K in 9 ps and then to 100 K, and relaxed it. r²SCAN in VASP at 420 eV (PAW, Γ point, dipole correction) then relaxed it for up to 12 steps, towards 0.12 eV/Å. Atoms tagged 0 stayed where the potentials put them, and those tagged 2 moved as one body. A threshold shift is the vacuum step of a blank, which is the same stack with a layer of HfO₂, less this stack's. The learned potential is poor for open 4f shells, so it melted Y in place of Gd, and only the DFT relaxation tells the two apart. There Gd is trivalent, with its 4f electrons held in the core, so their levels are left out of the gap. Our DFT code has no PAW file of Eu, Gd or Yb with 4f in the core, so VASP calculated these cells. The undoped ones are our DFT code's.", "check_against_measurements": "This method missed its check: for six elements, differences between mean shifts were 0.32 V off, where 0.25 was allowed and predicting no change gives 0.44. That supports a large change's direction, and not its size. The other quantities are unchecked. Measured with Gd alone, in other stacks: about −0.35 V from a cap of unknown dose, though +0.11 V without the gate's silicon overlayer (Caraveo-Frescas et al., Applied Physics Letters, 2012).", "limits": "There is no silicon channel, gate metal or fixed charge, and the layer was put at the interface by hand. The potentials have no explicit long-range electrostatics. PET-MAD's energies favour large dipoles more than r²SCAN's do, so it probably exaggerates differences between layers. The slab's free faces can set its gap. The melt's height is fixed by an assumed volume for each oxide, which the added thickness mostly repeats.", "note": "This is one small glass. Its step scatters from glass to glass by 0.6 to 1.2 V, depending on the layer, so only the mean of many is a prediction. A state's shares are of its weight inside VASP's PAW spheres, and another division would give other shares.", "zero_of_the_shifts": "The blank only adds HfO₂ to HfO₂, which should shift nothing, yet its vacuum step lies 0.26 ± 0.05 V from that of the stack with no layer, for an unknown cause. So the zero of these shifts is unsure by about that much, and those from the blank were mostly more negative than the measured ones.", "threshold_shift_of_all_cells_V": {"mean": -0.396, "standard_error": 0.07, "cells": 127, "mean_from_the_stack_with_no_layer": -0.132}, "r2SCAN": {"vacuum_step_hafnia_less_silica_eV": -1.311, "slab_gap_eV": 4.29, "highest_filled_state_shares": {"Si": 0.0, "O": 0.88, "Hf": 0.04, "Gd": 0.08}, "lowest_empty_state_shares": {"Si": 0.0, "O": 0.14, "Hf": 0.85, "Gd": 0.01}, "threshold_shift_V": 0.69, "largest_force_left_eV_per_angstrom": 0.154, "dopants": {"Gd": {"effective_coordination_number": 5.42, "oxygen_bond_angstrom": 2.27, "share_of_its_oxygens_on_Si": 0.5, "share_of_its_oxygens_on_Hf": 0.5}}, "Si_O_Si_bridges": 42, "oxygens_on_one_Si": 12, "O_O_bonds": 0}, "structure_from_the_learned_potentials": {"cell_angstrom": [10.5, 10.5, 30.0], "elements": "Si O O Si Si O O O O Si O O O Si O Si O Si O O O O Si O Si Si Si Si O O Si O O O Si Si Si Si O O O O Si O O O Si O O O O O O O O Si O O O O O O O O O Si O Si O Si O Si O O O Hf O O Hf O Hf Hf Hf O O Hf Hf O Hf O O O Hf O Hf O O O O O Hf Hf O O Hf O Hf O O O O O O Hf Hf O O Hf O O O O O Hf O Hf O O O Hf O Hf O O O Hf Hf O O Hf O O O O O O Gd Gd O Gd Gd O Gd O O O O Gd Gd O O Gd O O", "tags": "01111010111010101101110001110011001101001000010100111111110111100010000121221121212121122221121111212221221111211112212212112222221221121211212111111111111111111111", "positions_angstrom": [[6.169, 8.598, 8.819], [1.295, 0.581, 11.82], [9.784, 3.193, 10.099], [10.168, 0.734, 11.892], [5.395, 4.315, 15.477], [3.147, 6.063, 7.06], [9.671, 2.188, 12.486], [7.966, 6.501, 6.316], [5.386, 8.523, 10.299], [7.393, 5.301, 13.474], [2.4, 0.571, 17.532], [3.481, 0.656, 8.479], [7.545, 2.349, 10.846], [1.668, 5.991, 7.75], [3.426, 6.213, 13.068], [1.436, 3.488, 6.451], [1.671, 9.249, 13.531], [2.257, 9.776, 12.106], [7.749, 8.847, 9.01], [5.306, 1.43, 13.919], [5.245, 0.758, 10.563], [2.248, 8.804, 10.81], [9.06, 3.06, 6.796], [9.16, 4.525, 7.441], [2.323, 1.757, 8.667], [8.798, 3.128, 11.424], [4.66, 6.703, 13.962], [1.24, 7.612, 10.389], [2.502, 4.258, 5.437], [5.231, 5.897, 5.66], [8.853, 7.867, 9.762], [5.6, 3.917, 16.994], [0.892, 1.212, 9.189], [1.892, 6.64, 9.23], [5.253, 9.746, 11.392], [0.239, 9.623, 14.255], [6.396, 6.218, 6.804], [1.906, 5.676, 12.644], [6.425, 4.864, 7.741], [9.197, 1.808, 7.83], [4.915, 5.895, 15.443], [5.918, 7.503, 7.659], [6.14, 3.351, 7.164], [2.119, 2.193, 7.115], [5.834, 2.175, 8.233], [2.904, 2.761, 9.797], [3.899, 4.96, 6.087], [3.865, 9.951, 12.267], [10.445, 3.09, 5.856], [4.702, 3.563, 6.415], [1.087, 5.234, 13.92], [3.379, 2.373, 12.504], [8.056, 4.377, 12.277], [0.13, 0.319, 15.272], [4.295, 8.087, 14.72], [3.279, 3.452, 11.217], [4.777, 3.986, 11.149], [9.428, 0.589, 10.441], [7.493, 2.953, 6.281], [6.11, 6.401, 13.186], [8.278, 7.425, 11.175], [10.389, 8.416, 9.997], [9.717, 10.016, 12.914], [9.209, 6.753, 8.647], [0.376, 6.528, 6.829], [5.028, 0.92, 8.898], [8.459, 6.229, 14.193], [9.854, 1.72, 9.312], [5.696, 10.062, 8.398], [9.309, 6.097, 7.199], [1.32, 4.409, 7.81], [3.808, 2.085, 14.055], [7.343, 10.174, 22.745], [0.013, 3.511, 18.679], [2.089, 2.439, 24.51], [5.593, 3.81, 23.035], [2.218, 6.295, 20.443], [9.036, 5.744, 16.913], [3.845, 6.394, 24.138], [0.048, 0.874, 18.701], [2.093, 3.809, 23.037], [5.688, 9.937, 18.584], [9.092, 9.061, 23.038], [5.623, 3.282, 20.844], [5.596, 5.249, 24.561], [7.52, 2.33, 20.469], [0.412, 7.338, 20.396], [7.341, 7.649, 22.554], [0.345, 6.396, 24.138], [0.34, 7.648, 22.553], [9.093, 7.69, 24.511], [5.619, 8.791, 20.606], [1.976, 10.078, 19.171], [5.595, 10.499, 24.56], [3.812, 7.364, 16.944], [0.301, 8.883, 19.059], [8.994, 8.816, 20.949], [7.211, 0.693, 19.265], [2.09, 7.689, 24.513], [2.129, 3.384, 16.934], [2.092, 9.06, 23.039], [7.345, 6.395, 24.137], [3.838, 7.648, 22.554], [5.485, 0.493, 16.9], [0.343, 1.146, 24.135], [0.343, 10.173, 22.747], [0.271, 2.344, 20.352], [7.432, 3.642, 18.964], [2.031, 6.621, 16.642], [9.006, 6.325, 20.476], [0.339, 2.397, 22.551], [4.324, 0.704, 19.441], [2.195, 8.804, 20.912], [9.082, 5.042, 18.819], [7.275, 7.414, 20.361], [9.093, 10.499, 24.561], [3.836, 2.397, 22.552], [5.656, 4.699, 19.109], [0.345, 4.925, 22.748], [2.094, 10.498, 24.562], [2.003, 3.54, 20.836], [5.59, 2.44, 24.506], [7.32, 8.84, 15.096], [3.834, 7.413, 20.383], [2.096, 5.247, 24.563], [3.843, 1.146, 24.136], [9.09, 2.44, 24.507], [3.843, 4.924, 22.748], [5.591, 7.69, 24.509], [9.093, 3.811, 23.035], [0.306, 6.13, 18.808], [7.344, 1.147, 24.134], [3.842, 10.173, 22.748], [9.122, 3.606, 20.914], [9.166, 1.082, 20.831], [5.592, 9.061, 23.037], [3.646, 2.257, 20.513], [7.338, 2.4, 22.551], [5.538, 6.151, 20.63], [9.076, 10.125, 19.436], [9.094, 5.249, 24.561], [7.694, 8.75, 18.658], [7.344, 4.926, 22.745], [4.148, 6.076, 18.423], [5.592, 8.37, 17.158], [2.117, 4.476, 11.582], [8.151, 8.292, 13.143], [5.921, 2.474, 12.053], [6.376, 9.655, 12.539], [0.806, 1.745, 16.719], [3.95, 2.103, 17.088], [4.15, 3.509, 14.837], [5.525, 9.927, 14.926], [3.93, 3.475, 18.958], [6.637, 4.165, 14.408], [3.474, 8.622, 18.62], [1.941, 1.061, 20.518], [0.163, 6.271, 15.488], [2.047, 4.849, 18.529], [10.089, 8.236, 14.75], [7.113, 6.171, 18.652], [7.587, 7.481, 16.765], [1.067, 6.769, 11.768], [2.927, 1.277, 15.077]]}, "structure_after_r2SCAN": {"cell_angstrom": [10.5, 10.5, 30.0], "elements": "Si O O Si Si O O O O Si O O O Si O Si O Si O O O O Si O Si Si Si Si O O Si O O O Si Si Si Si O O O O Si O O O Si O O O O O O O O Si O O O O O O O O O Si O Si O Si O Si O O O Hf O O Hf O Hf Hf Hf O O Hf Hf O Hf O O O Hf O Hf O O O O O Hf Hf O O Hf O Hf O O O O O O Hf Hf O O Hf O O O O O Hf O Hf O O O Hf O Hf O O O Hf Hf O O Hf O O O O O O Gd Gd O Gd Gd O Gd O O O O Gd Gd O O Gd O O", "tags": "01111010111010101101110001110011001101001000010100111111110111100010000121221121212121122221121111212221221111211112212212112222221221121211212111111111111111111111", "positions_angstrom": [[6.169, 8.598, 8.819], [1.276, 0.554, 11.831], [9.829, 3.2, 10.093], [10.144, 0.698, 11.865], [5.225, 4.144, 15.339], [3.147, 6.063, 7.06], [9.602, 2.146, 12.45], [7.966, 6.501, 6.316], [5.351, 8.526, 10.272], [7.232, 5.256, 13.383], [2.077, 0.388, 17.316], [3.481, 0.656, 8.479], [7.556, 2.364, 10.682], [1.668, 5.991, 7.75], [3.226, 6.029, 13.024], [1.436, 3.488, 6.451], [1.627, 9.128, 13.46], [2.236, 9.74, 12.085], [7.749, 8.847, 9.01], [5.428, 1.448, 13.664], [5.231, 0.774, 10.554], [2.233, 8.776, 10.791], [9.06, 3.06, 6.796], [9.16, 4.525, 7.441], [2.323, 1.757, 8.667], [8.789, 3.108, 11.361], [4.482, 6.554, 13.851], [1.203, 7.605, 10.365], [2.502, 4.258, 5.437], [5.231, 5.897, 5.66], [8.83, 7.847, 9.758], [5.444, 3.731, 16.841], [0.892, 1.212, 9.189], [1.892, 6.64, 9.23], [5.235, 9.764, 11.343], [0.19, 9.505, 14.153], [6.396, 6.218, 6.804], [1.699, 5.564, 12.571], [6.425, 4.864, 7.741], [9.197, 1.808, 7.83], [4.767, 5.73, 15.317], [5.918, 7.503, 7.659], [6.14, 3.351, 7.164], [2.119, 2.193, 7.115], [5.834, 2.175, 8.233], [2.923, 2.811, 9.71], [3.899, 4.96, 6.087], [3.853, 9.917, 12.253], [10.445, 3.09, 5.856], [4.702, 3.563, 6.415], [0.801, 5.131, 13.794], [3.381, 2.322, 12.333], [7.965, 4.329, 12.218], [0.065, 0.244, 15.104], [4.125, 7.926, 14.618], [3.194, 3.489, 11.146], [4.633, 4.166, 11.097], [9.417, 0.572, 10.411], [7.493, 2.953, 6.281], [5.926, 6.294, 13.055], [8.227, 7.323, 11.131], [10.353, 8.425, 10.003], [9.685, 9.936, 12.819], [9.209, 6.753, 8.647], [0.376, 6.528, 6.829], [5.028, 0.92, 8.898], [8.228, 6.186, 14.188], [9.854, 1.72, 9.312], [5.696, 10.062, 8.398], [9.309, 6.097, 7.199], [1.32, 4.409, 7.81], [3.869, 1.917, 13.829], [7.104, 9.906, 22.499], [-0.219, 3.237, 18.478], [1.85, 2.17, 24.264], [5.354, 3.542, 22.789], [1.971, 6.073, 20.199], [8.762, 5.361, 16.731], [3.606, 6.125, 23.892], [-0.184, 0.606, 18.586], [1.854, 3.54, 22.791], [5.49, 9.69, 18.406], [8.853, 8.792, 22.792], [5.387, 3.019, 20.62], [5.357, 4.98, 24.315], [7.287, 2.062, 20.253], [0.168, 7.084, 20.157], [7.102, 7.38, 22.307], [0.106, 6.127, 23.892], [0.101, 7.379, 22.307], [8.854, 7.422, 24.265], [5.376, 8.533, 20.378], [1.717, 9.845, 18.948], [5.356, 10.23, 24.314], [3.614, 7.177, 16.784], [0.059, 8.63, 18.836], [8.773, 8.54, 20.738], [6.995, 0.422, 19.083], [1.851, 7.42, 24.267], [1.892, 3.142, 16.646], [1.853, 8.791, 22.793], [7.106, 6.127, 23.891], [3.599, 7.379, 22.308], [5.328, 0.231, 16.733], [0.104, 0.878, 23.889], [0.104, 9.905, 22.501], [0.043, 2.07, 20.17], [7.198, 3.369, 18.767], [1.872, 6.355, 16.512], [8.776, 6.07, 20.276], [0.1, 2.128, 22.305], [4.091, 0.474, 19.186], [1.948, 8.564, 20.676], [8.829, 4.766, 18.65], [7.041, 7.14, 20.149], [8.854, 10.23, 24.315], [3.597, 2.128, 22.306], [5.425, 4.446, 18.92], [0.106, 4.656, 22.502], [1.855, 10.229, 24.316], [1.767, 3.276, 20.611], [5.351, 2.172, 24.26], [7.117, 8.731, 15.018], [3.598, 7.167, 20.155], [1.857, 4.979, 24.316], [3.604, 0.878, 23.89], [8.851, 2.172, 24.261], [3.604, 4.655, 22.502], [5.352, 7.421, 24.263], [8.854, 3.542, 22.789], [0.032, 5.894, 18.558], [7.105, 0.878, 23.888], [3.603, 9.904, 22.502], [8.887, 3.341, 20.681], [8.922, 0.823, 20.645], [5.353, 8.792, 22.791], [3.414, 2.01, 20.28], [7.1, 2.131, 22.304], [5.295, 5.902, 20.432], [8.837, 9.856, 19.27], [8.855, 4.98, 24.315], [7.49, 8.478, 18.485], [7.105, 4.657, 22.499], [3.947, 5.862, 18.244], [5.381, 8.075, 17.113], [1.912, 4.35, 11.528], [8.078, 8.272, 13.092], [5.931, 2.692, 11.916], [6.361, 9.626, 12.467], [0.387, 1.662, 16.672], [3.71, 1.806, 16.889], [3.992, 3.312, 14.712], [5.307, 9.875, 14.67], [3.699, 3.24, 18.743], [6.462, 4.068, 14.244], [3.186, 8.399, 18.399], [1.725, 0.813, 20.303], [-0.047, 6.106, 15.459], [1.838, 4.628, 18.281], [10.006, 8.138, 14.659], [6.902, 5.886, 18.494], [7.324, 7.203, 16.549], [0.969, 6.729, 11.707], [3.192, 0.842, 14.77]]}, "run_times": ["melt and quench of 2 cells with the learned potential PET-MAD, 64 runs (164 atoms): 2,354 to 4,982 s each on 4 vCPUs (AMD EPYC, Intel Xeon).", "r²SCAN relaxation in VASP, 128 runs (164 atoms): 1,077 to 14,718 s each on 16 vCPUs (AMD EPYC, Intel Xeon).", "HSE06 single point in VASP, 4 runs (164 atoms): 1,086 to 1,858 s each on 16 vCPUs (AMD EPYC)."]}